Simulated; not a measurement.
{"formula": "Na2MgAlF7", "space_group": "Imma", "property": "barrier to an ion's migration", "of": {"ion": "Na", "charge": 1, "mechanism": "interstitial", "path": "the easiest"}, "method": {"name": "r²SCAN in a supercell, on paths from nudged elastic bands in the learned potential PET-MAD", "program": "The DFT code, with UPET 0.3.1 and ASE 3.30 for the paths", "known_error": "For insulators' own interstitials we have compared only four barriers with measurements, and plain r²SCAN was 0.2 to 0.4 eV too low for F in three fluorites, and 0.06 for Ag in AgBr."}, "notes": ["The barrier is the least energy, above the lowest form of one isolated interstitial, at which the hops that were found join into an endless path. The energy to make the interstitial, its binding to other defects, and zero-point motion are left out.", "The supercell has 88 atoms and repeats every 10.1 Å, with the crystal's lattice held. The interstitial is made by adding Na⁺, against a uniform background charge, so no polaron goes with it.", "The potential's own figures, the hops' lengths, the neighbours at the saddle and the size corrections come from structures that the learned potential PET-MAD relaxed and DFT didn't. The potential was trained on r²SCAN, and has no notion of charge.", "Each energy has its own size correction, for the strain between the defect and its periodic copies, which the potential finds in a cell of 176 atoms.", "An element's sites are numbered in the order in which the structure lists them.", "The search follows a limited number of forms and hops, and can miss a lower path.", "Fixed settings of the search for hops, unless a run says otherwise: BFGS relaxes the defect's forms to 0.015 eV/Å or for 150 steps, whichever comes first. Each hop is first relaxed halfway along, in up to 5 of the roomiest ways past the atoms in between. Only hops that may bear on a barrier, and a few more, get a band, by one of those ways. Another way gets one only if its middle lies below that band's top, so a lower way can be missed. A band starts with 5 to 9 images between its ends, and has springs of 1 eV/Å² and the improved tangent. FIRE moves it to 0.3 eV/Å or for 25 steps, and then, with its top image climbing and looser limits for the others, to 0.04 eV/Å or for 80 steps. A band that passes a resting place is split there. A top image that hasn't settled is then moved on its own, by BFGS. A hop is given up if its ends relax to other places, if over 0.12 eV/Å is left on its top image, or if an atom jumps over 2.2 Å between images. In a larger cell BFGS relaxes each form and saddle to 0.01 eV/Å or for 110 steps, with a saddle kept from moving along its unstable mode, or along its band if none is found. It counts as lost there if its fastest atom's distance to one of its 4 nearest neighbours changes by over 0.3 Å. Any band still running 120 minutes into the search is stopped, and so is any relaxation at 180 minutes.", "Fixed settings of the denser bands in PET-MAD: up to 12 hops that still have no saddle, and may decide the easiest path or the barrier that was asked for, get such bands from two starts, and keep the lower. Those have 7 to 35 images between their ends, whatever number the run has set, and springs of 5 eV/Å². FIRE moves them whole for up to 250 steps, and only then do their top images climb, by BFGS. They are given up 220 minutes into the search, and in this potential the search's other two limits on time are 180 minutes longer than usual.", "Fixed settings of DFT's correction of a hop: it takes up to 10 quasi-Newton steps, which start from the potential's force constants and move no atom over 0.2 Å. They end once the next is predicted to change the energy by under 0.02 eV, or 0.06 after the last that is allowed, and that change is added. A saddle whose first forces reach 0.15 eV/Å (rms) is also tested by a step off it, if any step is left.", "The remaining notes are on the crystal's structure and ground state.", "The gap of a halide in r²SCAN is typically 25 to 35% too narrow, by our tests."], "caution": "Some of these results are doubtful; see the notes after them.", "values": {"barrier_eV": 0.17, "path_crosses_the_crystal": "along a", "hops_calculated_in_DFT": [{"between": "form A and form A", "atoms_move_by_Å": [2.08, 1.25, 1.25], "saddle_above_the_lowest_form_eV": 0.17}], "neighbours_of_the_ion_that_moves_farthest": {"at_the_limiting_saddle": "3 F at 2.04 to 2.13 Å, 4 more F at 2.81 to 2.85 Å and 4 Na at 2.91 Å", "nearest_other_atom_there": "Mg at 3.20 Å", "nearest_F_there_had_they_not_moved": "1.72 to 2.10 Å"}, "size_correction_in_the_barrier_eV": -0.01, "by_the_learned_potential_alone": {"barrier_eV": 0.23, "energies_along_the_limiting_hop_without_size_correction_eV": [0.0, 0.05, 0.15, 0.24, 0.16, 0.05, 0.0], "limiting_hop_bows_by_Å": 0.0}}, "structure": {"cell": {"a": 7.027, "b": 9.977, "c": 7.299}, "sites": [["Na", "4a", 0, 0, 0], ["Na", "4c", 0.25, 0.25, 0.25], ["Mg", "4d", 0.25, 0.25, 0.75], ["Al", "4b", 0, 0, 0.5], ["F", "4e", 0, 0.25, 0.8638], ["F", "8h", 0, 0.0867, 0.2784], ["F", "16j", 0.186, 0.1125, 0.569]], "relaxed_in": "r²SCAN", "starting_structure": "a measured one from the Crystallography Open Database"}, "ground_state": {"method": "r²SCAN", "program": "dft", "energy_above_hull_meV_per_atom": 0, "magnetic_order": "none"}, "notes_on_the_results": {"notes": ["As the potential relaxes it, without DFT, the interstitial can rest in several forms. Form A is a pair of Na atoms 2.51 Å apart, in place of one on a site of Na2. Form B, which is 0.52 eV higher, is at (0.25, 0.07, 0.25), with 6 F at 2.10 to 2.28 Å, 2 Al at 2.79 Å and 3 Na at 2.78 to 2.94 Å. Form C, which is 0.55 eV higher, is at (0.00, 0.25, 0.44), with 6 F at 2.10 to 2.17 Å, 2 Al at 2.70 Å, 2 Mg at 2.93 Å and 2 Na at 2.81 Å. Form D, which is 0.73 eV higher, is a pair of Na atoms 2.34 Å apart, in place of one on a site of Na1.", "For the interstitial and the saddle, DFT's energy is that of a structure which the potential relaxed and DFT didn't, since DFT's forces on it were already small.", "On the potential's interstitial and saddle, r²SCAN found forces of 0.03 eV/Å (rms), for which the change from relaxing, under 0.02 eV, was only estimated.", "Of 15 candidate hops, the potential has a finished band for 7. The search dropped 3 of the 15 beforehand, for lying over about 5 eV halfway or for sliding to another resting place. With no correction for the cell's size, it has the limiting hop's top at 0.24 eV. The lowest hops that this calculation left to the potential are one from form A to form B, in which 2 atoms move together, by 2.20 and 1.26 Å, with its top at 0.55 eV; one from form A to form C, in which 2 atoms move together, by 2.49 and 1.26 Å, at 0.70 eV; one from form B to form B, in which 2 atoms move together, by 2.60 and 2.60 Å, at 0.74 eV. Those with no finished band include one from form B to form B, in which 2 atoms move, by 1.83 and 1.83 Å, whose roughly relaxed middle lies at 0.56 eV.", "Joining hops into one network in all three directions takes 0.74 eV, by a calculation that rests partly on structures which only the potential relaxed.", "In the supercell the potential has 0.24 eV for the saddle that limits its own easiest path, and on the same structures, with no atom moved, a second potential, PET-OMat, has 0.15 eV."]}, "run_times": {"this_property": ["The learned potential PET-MAD, relaxations and nudged elastic bands for an interstitial's hops, then single points of the smaller cell in PET-OMat (89 atoms, at least 7 paths, minima and saddles relaxed again with 177 atoms): 44 min on 16 vCPUs (AMD EPYC).", "The learned potential PET-MAD, finite-difference Hessian to precondition DFT's steps, 2 runs (89 atoms): 2.5 min each on 4 vCPUs (AMD EPYC).", "r²SCAN single point, 2 runs (89 atoms, 1 k-point, charged cell): 16 to 19 s each on 4 vCPUs (AMD EPYC).", "Together these used 12 vCPU-hours."]}}